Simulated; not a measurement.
{"material": "amorphous Er₀.₉Si₀.₁O₁.₁₃N₀.₂₈ on GaN", "family": "amorphous insulators on GaN and silicon carbide", "design": {"channel": "GaN", "host": "Er", "guest": "Si", "share": 0.1, "nitrogen": 0.2}, "what": "one periodic stack of amorphous Er₀.₉Si₀.₁O₁.₁₃N₀.₂₈ and GaN(0001), with two interfaces", "formula": "Er40Ga120H18N134O56Si4", "method": "Quenched from the melt with the learned potential PET-MAD, and partly relaxed in r²SCAN (our DFT code) with the channel's inner planes held. The barriers use this stack's line-up, HSE06 edges for the channel, and dielectric-dependent PBE0 edges for the vibrating glass. The channel is two mirrored halves, whose backs are capped with hydrogen and face each other across a gap.", "check_against_measurements": {"summary": "Barriers for holes were compared with 18 photoemission values from three groups, mostly of simple oxides on GaN. A change of insulator within one group's values was 0.63 eV off, against 1.03 eV for predicting no change, but among the metal oxides alone it was hardly better than predicting no change. Barriers for electrons failed the same check (1.6 eV off, no better than no change), and oxynitrides, the interface's own dipole and the other properties are unchecked.", "properties": {"barrier for holes": {"bar": "missed, with an error in a change of 0.63 eV, where 0.5 was allowed and predicting no change gives 1.03", "least_change_taken_as_resolved": "0.65 eV"}}, "failed": {"barrier for electrons": "an error in a change of 1.63 eV, against a bar of 0.50 and 1.60 for predicting no change"}}, "known_limit": "Against 12 measured cases on GaN and SiC, ten of this method's conduction edges were within about 0.8 eV, as often high as low. MgO's was about 3 eV too low, and that of an oxide of Al and Ti 1.5 eV too high. So a change in the barrier for electrons between insulators was no better than predicting none. Where our DFT code holds a lanthanide's 4f shell in the core, it uses pslibrary's PAW files with an added f projector. That projector was set by agreement with VASP, so a repeat in VASP isn't wholly independent.", "caveats": ["The learned potential treated Er as Y. DFT has Er with its 4f shell in the core, so the edges leave out any 4f levels.", "By our own rule, a cell is partly crystallised if its cations' strongest Bragg peak is over half a perfect crystal's. Glassy ones have 0.15 to 0.4 of it, and some lie between.", "The hybrid's gaps of these glasses can miss those of real films by about 2 eV either way. Silica's is 9.9 eV against a measured 8.9 (Afanas'ev and Stesmans, 2000), and MgO's barriers on GaN are 2.3 eV for holes and 0.1 for electrons, against a measured 1.2 and 2.8 (Supardan and colleagues, 2019)."], "quench_ps": 13.8, "partly_crystallised": false, "strongest_bragg_peak_of_the_cations": 0.35, "barriers_ev": {"electrons": 2.55, "holes": -1.517}, "r2scan_gap_at_one_k_point_ev": 0.436, "largest_force_left_ev_angstrom": 0.058, "structure_from_learned_potential": {"lattice_angstrom": [[9.567, 5.524, 0.0], [-9.567, 5.524, 0.0], [0.0, 0.0, 47.321]], "sites_fractional": [["Ga", 0.0055, 0.5132, 0.5917], ["Ga", 0.1651, 0.8352, 0.5972], ["Ga", 0.9788, 0.9858, 0.5935], ["Ga", 0.1577, 0.3209, 0.5933], ["Ga", 0.3372, 0.665, 0.5992], ["Ga", 0.3316, 0.1654, 0.5935], ["Ga", 0.4932, 0.4966, 0.593], ["Ga", 0.6926, 0.8462, 0.5955], ["Ga", 0.5002, 0.9964, 0.5863], ["Ga", 0.6632, 0.3365, 0.5908], ["Ga", 0.8311, 0.6645, 0.586], ["Ga", 0.8323, 0.1726, 0.5933], ["N", 0.1782, 0.6774, 0.5807], ["N", 0.3322, 0.9982, 0.5807], ["N", 0.159, 0.1521, 0.5802], ["N", 0.3266, 0.495, 0.5809], ["N", 0.5103, 0.8323, 0.5824], ["N", 0.4951, 0.3324, 0.5786], ["N", 0.6618, 0.6645, 0.58], ["N", 0.8344, 0.0133, 0.5766], ["N", 0.6637, 0.1693, 0.5794], ["N", 0.8302, 0.4978, 0.5773], ["N", 0.0004, 0.8309, 0.5793], ["N", 0.9998, 0.34, 0.5801], ["Ga", 0.1697, 0.6692, 0.5392], ["Ga", 0.3311, 0.9995, 0.5379], ["Ga", 0.1653, 0.1647, 0.5385], ["Ga", 0.3316, 0.4996, 0.539], ["Ga", 0.501, 0.8302, 0.5387], ["Ga", 0.4989, 0.3333, 0.5376], ["Ga", 0.6642, 0.6664, 0.5375], ["Ga", 0.8336, 0.0017, 0.5369], ["Ga", 0.6684, 0.168, 0.5371], ["Ga", 0.8335, 0.4987, 0.5363], ["Ga", 0.0024, 0.8351, 0.5375], ["Ga", 0.0002, 0.3339, 0.5384], ["N", 0.0, 0.5, 0.5245], ["N", 0.1667, 0.8333, 0.5245], ["N", 0.0, 0.0, 0.5245], ["N", 0.1667, 0.3333, 0.5245], ["N", 0.3333, 0.6667, 0.5245], ["N", 0.3333, 0.1667, 0.5245], ["N", 0.5, 0.5, 0.5245], ["N", 0.6667, 0.8333, 0.5245], ["N", 0.5, 0.0, 0.5245], ["N", 0.6667, 0.3333, 0.5245], ["N", 0.8333, 0.6667, 0.5245], ["N", 0.8333, 0.1667, 0.5245], ["Ga", 0.0, 0.5, 0.4831], ["Ga", 0.1667, 0.8333, 0.4831], ["Ga", 0.0, 0.0, 0.4831], ["Ga", 0.1667, 0.3333, 0.4831], ["Ga", 0.3333, 0.6667, 0.4831], ["Ga", 0.3333, 0.1667, 0.4831], ["Ga", 0.5, 0.5, 0.4831], ["Ga", 0.6667, 0.8333, 0.4831], ["Ga", 0.5, 0.0, 0.4831], ["Ga", 0.6667, 0.3333, 0.4831], ["Ga", 0.8333, 0.6667, 0.4831], ["Ga", 0.8333, 0.1667, 0.4831], ["N", 0.1667, 0.6667, 0.4696], ["N", 0.3333, 1.0, 0.4696], ["N", 0.1667, 0.1667, 0.4696], ["N", 0.3333, 0.5, 0.4696], ["N", 0.5, 0.8333, 0.4696], ["N", 0.5, 0.3333, 0.4696], ["N", 0.6667, 0.6667, 0.4696], ["N", 0.8333, 1.0, 0.4696], ["N", 0.6667, 0.1667, 0.4696], ["N", 0.8333, 0.5, 0.4696], ["N", 0.0, 0.8333, 0.4696], ["N", 1.0, 0.3333, 0.4696], ["Ga", 0.1667, 0.6667, 0.4283], ["Ga", 0.3333, 1.0, 0.4283], ["Ga", 0.1667, 0.1667, 0.4283], ["Ga", 0.3333, 0.5, 0.4283], ["Ga", 0.5, 0.8333, 0.4283], ["Ga", 0.5, 0.3333, 0.4283], ["Ga", 0.6667, 0.6667, 0.4283], ["Ga", 0.8333, 1.0, 0.4283], ["Ga", 0.6667, 0.1667, 0.4283], ["Ga", 0.8333, 0.5, 0.4283], ["Ga", 0.0, 0.8333, 0.4283], ["Ga", 1.0, 0.3333, 0.4283], ["N", 0.0, 0.5, 0.4147], ["N", 0.1667, 0.8333, 0.4147], ["N", 0.0, 0.0, 0.4147], ["N", 0.1667, 0.3333, 0.4147], ["N", 0.3333, 0.6667, 0.4147], ["N", 0.3333, 0.1667, 0.4147], ["N", 0.5, 0.5, 0.4147], ["N", 0.6667, 0.8333, 0.4147], ["N", 0.5, 0.0, 0.4147], ["N", 0.6667, 0.3333, 0.4147], ["N", 0.8333, 0.6667, 0.4147], ["N", 0.8333, 0.1667, 0.4147], ["Ga", 0.0, 0.5, 0.3734], ["Ga", 0.1667, 0.8333, 0.3734], ["Ga", 0.0, 0.0, 0.3734], ["Ga", 0.1667, 0.3333, 0.3734], ["Ga", 0.3333, 0.6667, 0.3734], ["Ga", 0.3333, 0.1667, 0.3734], ["Ga", 0.5, 0.5, 0.3734], ["Ga", 0.6667, 0.8333, 0.3734], ["Ga", 0.5, 0.0, 0.3734], ["Ga", 0.6667, 0.3333, 0.3734], ["Ga", 0.8333, 0.6667, 0.3734], ["Ga", 0.8333, 0.1667, 0.3734], ["N", 0.1667, 0.6667, 0.3599], ["N", 0.3333, 1.0, 0.3599], ["N", 0.1667, 0.1667, 0.3599], ["N", 0.3333, 0.5, 0.3599], ["N", 0.5, 0.8333, 0.3599], ["N", 0.5, 0.3333, 0.3599], ["N", 0.6667, 0.6667, 0.3599], ["N", 0.8333, 1.0, 0.3599], ["N", 0.6667, 0.1667, 0.3599], ["N", 0.8333, 0.5, 0.3599], ["N", 0.0, 0.8333, 0.3599], ["N", 1.0, 0.3333, 0.3599], ["H", 0.3333, 1.0, 0.3383], ["H", 0.1667, 0.1667, 0.3383], ["H", 0.3333, 0.5, 0.3383], ["H", 0.5, 0.8333, 0.3383], ["H", 0.6667, 0.6667, 0.3383], ["H", 0.6667, 0.1667, 0.3383], ["H", 0.8333, 0.5, 0.3383], ["H", 0.0, 0.8333, 0.3383], ["H", 1.0, 0.3333, 0.3383], ["Ga", 0.0024, 0.5043, 0.0013], ["Ga", 0.1709, 0.8341, 0.9973], ["Ga", 0.0059, 0.9981, 0.0079], ["Ga", 0.1665, 0.3343, 0.9979], ["Ga", 0.3291, 0.663, 0.0006], ["Ga", 0.3385, 0.1692, 0.998], ["Ga", 0.5035, 0.5006, 0.9998], ["Ga", 0.6676, 0.8319, 0.0087], ["Ga", 0.502, 0.9991, 0.9978], ["Ga", 0.6701, 0.3346, 0.0005], ["Ga", 0.8379, 0.6674, 0.0046], ["Ga", 0.8359, 0.1597, 0.9978], ["N", 0.1688, 0.67, 0.0148], ["N", 0.337, 0.0013, 0.012], ["N", 0.17, 0.1691, 0.0127], ["N", 0.3342, 0.4972, 0.0131], ["N", 0.5006, 0.8329, 0.0132], ["N", 0.5024, 0.3334, 0.0135], ["N", 0.6685, 0.6661, 0.015], ["N", 0.8374, 0.9979, 0.0148], ["N", 0.6704, 0.1641, 0.012], ["N", 0.8338, 0.4979, 0.0153], ["N", 0.0062, 0.8339, 0.0156], ["N", 0.9986, 0.3309, 0.012], ["Ga", 0.1666, 0.6676, 0.0552], ["Ga", 0.3333, 0.9999, 0.0538], ["Ga", 0.1701, 0.1699, 0.0553], ["Ga", 0.3333, 0.4994, 0.0545], ["Ga", 0.4973, 0.8336, 0.0557], ["Ga", 0.5003, 0.333, 0.0547], ["Ga", 0.666, 0.6642, 0.0566], ["Ga", 0.8345, 0.002, 0.0569], ["Ga", 0.6668, 0.1661, 0.054], ["Ga", 0.8334, 0.4982, 0.0559], ["Ga", 0.002, 0.8324, 0.0566], ["Ga", 0.0001, 0.3333, 0.0541], ["N", 0.0, 0.5, 0.0684], ["N", 0.1667, 0.8333, 0.0684], ["N", 0.0, 0.0, 0.0684], ["N", 0.1667, 0.3333, 0.0684], ["N", 0.3333, 0.6667, 0.0684], ["N", 0.3333, 0.1667, 0.0684], ["N", 0.5, 0.5, 0.0684], ["N", 0.6667, 0.8333, 0.0684], ["N", 0.5, 0.0, 0.0684], ["N", 0.6667, 0.3333, 0.0684], ["N", 0.8333, 0.6667, 0.0684], ["N", 0.8333, 0.1667, 0.0684], ["Ga", 0.0, 0.5, 0.1098], ["Ga", 0.1667, 0.8333, 0.1098], ["Ga", 0.0, 0.0, 0.1098], ["Ga", 0.1667, 0.3333, 0.1098], ["Ga", 0.3333, 0.6667, 0.1098], ["Ga", 0.3333, 0.1667, 0.1098], ["Ga", 0.5, 0.5, 0.1098], ["Ga", 0.6667, 0.8333, 0.1098], ["Ga", 0.5, 0.0, 0.1098], ["Ga", 0.6667, 0.3333, 0.1098], ["Ga", 0.8333, 0.6667, 0.1098], ["Ga", 0.8333, 0.1667, 0.1098], ["N", 0.1667, 0.6667, 0.1233], ["N", 0.3333, 1.0, 0.1233], ["N", 0.1667, 0.1667, 0.1233], ["N", 0.3333, 0.5, 0.1233], ["N", 0.5, 0.8333, 0.1233], ["N", 0.5, 0.3333, 0.1233], ["N", 0.6667, 0.6667, 0.1233], ["N", 0.8333, 1.0, 0.1233], ["N", 0.6667, 0.1667, 0.1233], ["N", 0.8333, 0.5, 0.1233], ["N", 0.0, 0.8333, 0.1233], ["N", 1.0, 0.3333, 0.1233], ["Ga", 0.1667, 0.6667, 0.1647], ["Ga", 0.3333, 1.0, 0.1647], ["Ga", 0.1667, 0.1667, 0.1647], ["Ga", 0.3333, 0.5, 0.1647], ["Ga", 0.5, 0.8333, 0.1647], ["Ga", 0.5, 0.3333, 0.1647], ["Ga", 0.6667, 0.6667, 0.1647], ["Ga", 0.8333, 1.0, 0.1647], ["Ga", 0.6667, 0.1667, 0.1647], ["Ga", 0.8333, 0.5, 0.1647], ["Ga", 0.0, 0.8333, 0.1647], ["Ga", 1.0, 0.3333, 0.1647], ["N", 0.0, 0.5, 0.1782], ["N", 0.1667, 0.8333, 0.1782], ["N", 0.0, 0.0, 0.1782], ["N", 0.1667, 0.3333, 0.1782], ["N", 0.3333, 0.6667, 0.1782], ["N", 0.3333, 0.1667, 0.1782], ["N", 0.5, 0.5, 0.1782], ["N", 0.6667, 0.8333, 0.1782], ["N", 0.5, 0.0, 0.1782], ["N", 0.6667, 0.3333, 0.1782], ["N", 0.8333, 0.6667, 0.1782], ["N", 0.8333, 0.1667, 0.1782], ["Ga", 0.0, 0.5, 0.2195], ["Ga", 0.1667, 0.8333, 0.2195], ["Ga", 0.0, 0.0, 0.2195], ["Ga", 0.1667, 0.3333, 0.2195], ["Ga", 0.3333, 0.6667, 0.2195], ["Ga", 0.3333, 0.1667, 0.2195], ["Ga", 0.5, 0.5, 0.2195], ["Ga", 0.6667, 0.8333, 0.2195], ["Ga", 0.5, 0.0, 0.2195], ["Ga", 0.6667, 0.3333, 0.2195], ["Ga", 0.8333, 0.6667, 0.2195], ["Ga", 0.8333, 0.1667, 0.2195], ["N", 0.1667, 0.6667, 0.2331], ["N", 0.3333, 1.0, 0.2331], ["N", 0.1667, 0.1667, 0.2331], ["N", 0.3333, 0.5, 0.2331], ["N", 0.5, 0.8333, 0.2331], ["N", 0.5, 0.3333, 0.2331], ["N", 0.6667, 0.6667, 0.2331], ["N", 0.8333, 1.0, 0.2331], ["N", 0.6667, 0.1667, 0.2331], ["N", 0.8333, 0.5, 0.2331], ["N", 0.0, 0.8333, 0.2331], ["N", 1.0, 0.3333, 0.2331], ["H", 0.3333, 1.0, 0.2546], ["H", 0.1667, 0.1667, 0.2546], ["H", 0.3333, 0.5, 0.2546], ["H", 0.5, 0.8333, 0.2546], ["H", 0.6667, 0.6667, 0.2546], ["H", 0.6667, 0.1667, 0.2546], ["H", 0.8333, 0.5, 0.2546], ["H", 0.0, 0.8333, 0.2546], ["H", 1.0, 0.3333, 0.2546], ["N", 0.1431, 0.8334, 0.9582], ["Er", 0.7544, 0.8183, 0.7231], ["Er", 0.161, 0.1346, 0.8677], ["O", 0.1581, 0.3301, 0.9588], ["Er", 0.8422, 0.7723, 0.7826], ["O", 0.5726, 0.8709, 0.6971], ["Er", 0.7049, 0.5195, 0.9366], ["N", 0.9783, 0.4955, 0.7555], ["O", 0.1311, 0.2609, 0.6303], ["O", 0.9946, 0.1762, 0.774], ["N", 0.3365, 0.0911, 0.7932], ["O", 0.7777, 0.3358, 0.6978], ["O", 0.1944, 0.9925, 0.8959], ["Er", 0.8637, 0.3786, 0.6535], ["Er", 0.1093, 0.0782, 0.7886], ["O", 0.345, 0.8414, 0.9094], ["O", 0.1539, 0.8635, 0.6361], ["N", 0.1716, 0.6165, 0.7983], ["Er", 0.3535, 0.3638, 0.934], ["N", 0.0095, 0.9546, 0.6857], ["O", 0.8203, 0.1008, 0.9605], ["Er", 0.1511, 0.5665, 0.8429], ["N", 0.8969, 0.6116, 0.7963], ["Er", 0.6932, 0.1825, 0.9382], ["O", 0.5513, 0.3625, 0.7402], ["N", 0.2926, 0.9698, 0.711], ["O", 0.3537, 0.5778, 0.8404], ["O", 0.4859, 0.4675, 0.6331], ["Si", 0.5122, 0.3386, 0.6439], ["Er", 0.7356, 0.2423, 0.8275], ["O", 0.2024, 0.68, 0.7072], ["O", 0.7876, 0.6417, 0.7392], ["Er", 0.111, 0.3977, 0.776], ["O", 0.3632, 0.4676, 0.7781], ["O", 0.934, 0.0382, 0.8831], ["O", 0.6385, 0.3779, 0.8107], ["O", 0.7945, 0.0285, 0.7337], ["Er", 0.3629, 0.405, 0.7309], ["O", 0.6948, 0.3763, 0.8666], ["Er", 0.9804, 0.1515, 0.9225], ["O", 0.0829, 0.4565, 0.6666], ["O", 0.9815, 0.5646, 0.6273], ["Er", 0.2489, 0.0756, 0.6757], ["O", 0.1327, 0.7921, 0.7667], ["O", 0.9104, 0.2997, 0.9184], ["O", 0.5829, 0.8251, 0.8877], ["O", 0.6876, 0.3451, 0.9614], ["O", 0.8584, 0.6752, 0.9664], ["O", 0.9688, 0.9205, 0.7489], ["Er", 0.3021, 0.8751, 0.8016], ["O", 0.1497, 0.3841, 0.7319], ["Er", 0.2589, 0.4238, 0.6617], ["Er", 0.4694, 0.6688, 0.7986], ["Er", 0.9169, 0.7728, 0.657], ["N", 0.6548, 0.6799, 0.8367], ["Er", 0.7793, 0.9179, 0.848], ["O", 0.3808, 0.5653, 0.9158], ["Si", 0.0433, 0.627, 0.7796], ["N", 0.9274, 0.6241, 0.9174], ["Si", 0.5411, 0.2863, 0.8826], ["O", 0.9385, 0.9272, 0.8172], ["O", 0.4469, 0.8407, 0.7761], ["O", 0.5378, 0.4111, 0.9034], ["Er", 0.3261, 0.0097, 0.9322], ["O", 0.4154, 0.2498, 0.86], ["O", 0.2219, 0.2492, 0.6898], ["N", 0.3486, 0.6602, 0.6386], ["Er", 0.7106, 0.4991, 0.7021], ["Er", 0.0612, 0.801, 0.7215], ["O", 0.3196, 0.6602, 0.9626], ["Er", 0.4035, 0.1336, 0.7466], ["Er", 0.4927, 0.6027, 0.872], ["Er", 0.1674, 0.6832, 0.6597], ["O", 0.6601, 0.7862, 0.769], ["O", 0.9434, 0.3629, 0.8459], ["Er", 0.6856, 0.0196, 0.7736], ["O", 0.5353, 0.5192, 0.9617], ["N", 0.8332, 0.8872, 0.626], ["Er", 0.9539, 0.1009, 0.6544], ["O", 0.1937, 0.2219, 0.8252], ["O", 0.8219, 0.1804, 0.6322], ["Er", 0.4103, 0.2993, 0.8123], ["N", 0.9454, 0.6244, 0.6853], ["O", 0.9769, 0.6318, 0.8576], ["N", 0.5432, 0.1538, 0.901], ["O", 0.6605, 0.3606, 0.6305], ["Er", 0.0198, 0.4622, 0.7119], ["O", 0.562, 0.061, 0.7403], ["O", 0.184, 0.2695, 0.9034], ["Er", 0.1576, 0.5068, 0.9329], ["Er", 0.7008, 0.1065, 0.7045], ["Er", 0.7803, 0.5688, 0.836], ["Er", 0.5422, 0.7155, 0.6654], ["Er", 0.0355, 0.1397, 0.7251], ["O", 0.9189, 0.1932, 0.6903], ["Er", 0.7489, 0.422, 0.7682], ["O", 0.5093, 0.9928, 0.9584], ["O", 0.5151, 0.3308, 0.6774], ["O", 0.4193, 0.5548, 0.6946], ["Er", 0.9049, 0.44, 0.8858], ["Si", 0.998, 0.6815, 0.9497], ["O", 0.7154, 0.6903, 0.682], ["Er", 0.3914, 0.8358, 0.7268], ["O", 0.757, 0.2376, 0.7836], ["O", 0.341, 0.1841, 0.9594], ["N", 0.6423, 0.0083, 0.8325], ["O", 0.2819, 0.8232, 0.8488], ["Er", 0.4738, 0.7827, 0.9308], ["O", 0.1336, 0.5661, 0.8914], ["O", 0.0133, 0.546, 0.9632], ["Er", 0.1273, 0.7736, 0.8868], ["O", 0.3794, 0.1891, 0.6324], ["O", 0.2372, 0.1897, 0.7472], ["Er", 0.4854, 0.9452, 0.8694]]}, "structure_after_r2scan": {"lattice_angstrom": [[9.567, 5.524, 0.0], [-9.567, 5.524, 0.0], [0.0, 0.0, 47.321]], "sites_fractional": [["Ga", 0.0028, 0.5127, 0.5921], ["Ga", 0.1632, 0.8365, 0.5976], ["Ga", 0.9809, 0.989, 0.5936], ["Ga", 0.1582, 0.3254, 0.5928], ["Ga", 0.335, 0.6652, 0.5998], ["Ga", 0.3315, 0.1674, 0.5944], ["Ga", 0.4925, 0.4978, 0.5933], ["Ga", 0.6942, 0.8473, 0.5957], ["Ga", 0.5008, 0.9982, 0.5874], ["Ga", 0.6622, 0.3378, 0.5916], ["Ga", 0.8324, 0.6693, 0.5889], ["Ga", 0.834, 0.1746, 0.5939], ["N", 0.1758, 0.6781, 0.581], ["N", 0.3323, 0.9999, 0.5812], ["N", 0.1606, 0.1555, 0.5802], ["N", 0.3274, 0.4976, 0.5805], ["N", 0.5097, 0.8335, 0.5826], ["N", 0.4944, 0.333, 0.5788], ["N", 0.6619, 0.6655, 0.5801], ["N", 0.8348, 0.0154, 0.5767], ["N", 0.6641, 0.171, 0.5797], ["N", 0.8283, 0.5006, 0.5779], ["N", 0.0015, 0.8332, 0.579], ["N", 0.9989, 0.3418, 0.5795], ["Ga", 0.1695, 0.6694, 0.5397], ["Ga", 0.331, 0.9996, 0.5386], ["Ga", 0.1655, 0.1647, 0.5389], ["Ga", 0.3319, 0.5, 0.5392], ["Ga", 0.5012, 0.8305, 0.5394], ["Ga", 0.4988, 0.3334, 0.538], ["Ga", 0.6649, 0.6662, 0.5382], ["Ga", 0.8336, 0.002, 0.5372], ["Ga", 0.6683, 0.1682, 0.5378], ["Ga", 0.8332, 0.4998, 0.5372], ["Ga", 0.0019, 0.8344, 0.5379], ["Ga", 0.9999, 0.3343, 0.5385], ["N", 0.0, 0.5, 0.5245], ["N", 0.1667, 0.8333, 0.5245], ["N", 0.0, 0.0, 0.5245], ["N", 0.1667, 0.3333, 0.5245], ["N", 0.3333, 0.6667, 0.5245], ["N", 0.3333, 0.1667, 0.5245], ["N", 0.5, 0.5, 0.5245], ["N", 0.6667, 0.8333, 0.5245], ["N", 0.5, 0.0, 0.5245], ["N", 0.6667, 0.3333, 0.5245], ["N", 0.8333, 0.6667, 0.5245], ["N", 0.8333, 0.1667, 0.5245], ["Ga", 0.0, 0.5, 0.4831], ["Ga", 0.1667, 0.8333, 0.4831], ["Ga", 0.0, 0.0, 0.4831], ["Ga", 0.1667, 0.3333, 0.4831], ["Ga", 0.3333, 0.6667, 0.4831], ["Ga", 0.3333, 0.1667, 0.4831], ["Ga", 0.5, 0.5, 0.4831], ["Ga", 0.6667, 0.8333, 0.4831], ["Ga", 0.5, 0.0, 0.4831], ["Ga", 0.6667, 0.3333, 0.4831], ["Ga", 0.8333, 0.6667, 0.4831], ["Ga", 0.8333, 0.1667, 0.4831], ["N", 0.1667, 0.6667, 0.4696], ["N", 0.3333, 1.0, 0.4696], ["N", 0.1667, 0.1667, 0.4696], ["N", 0.3333, 0.5, 0.4696], ["N", 0.5, 0.8333, 0.4696], ["N", 0.5, 0.3333, 0.4696], ["N", 0.6667, 0.6667, 0.4696], ["N", 0.8333, 1.0, 0.4696], ["N", 0.6667, 0.1667, 0.4696], ["N", 0.8333, 0.5, 0.4696], ["N", 0.0, 0.8333, 0.4696], ["N", 1.0, 0.3333, 0.4696], ["Ga", 0.1667, 0.6667, 0.4283], ["Ga", 0.3333, 1.0, 0.4283], ["Ga", 0.1667, 0.1667, 0.4283], ["Ga", 0.3333, 0.5, 0.4283], ["Ga", 0.5, 0.8333, 0.4283], ["Ga", 0.5, 0.3333, 0.4283], ["Ga", 0.6667, 0.6667, 0.4283], ["Ga", 0.8333, 1.0, 0.4283], ["Ga", 0.6667, 0.1667, 0.4283], ["Ga", 0.8333, 0.5, 0.4283], ["Ga", 0.0, 0.8333, 0.4283], ["Ga", 1.0, 0.3333, 0.4283], ["N", 0.0, 0.5, 0.4147], ["N", 0.1667, 0.8333, 0.4147], ["N", 0.0, 0.0, 0.4147], ["N", 0.1667, 0.3333, 0.4147], ["N", 0.3333, 0.6667, 0.4147], ["N", 0.3333, 0.1667, 0.4147], ["N", 0.5, 0.5, 0.4147], ["N", 0.6667, 0.8333, 0.4147], ["N", 0.5, 0.0, 0.4147], ["N", 0.6667, 0.3333, 0.4147], ["N", 0.8333, 0.6667, 0.4147], ["N", 0.8333, 0.1667, 0.4147], ["Ga", 0.0, 0.5, 0.3734], ["Ga", 0.1667, 0.8333, 0.3734], ["Ga", 0.0, 0.0, 0.3734], ["Ga", 0.1667, 0.3333, 0.3734], ["Ga", 0.3333, 0.6667, 0.3734], ["Ga", 0.3333, 0.1667, 0.3734], ["Ga", 0.5, 0.5, 0.3734], ["Ga", 0.6667, 0.8333, 0.3734], ["Ga", 0.5, 0.0, 0.3734], ["Ga", 0.6667, 0.3333, 0.3734], ["Ga", 0.8333, 0.6667, 0.3734], ["Ga", 0.8333, 0.1667, 0.3734], ["N", 0.1667, 0.6667, 0.3599], ["N", 0.3333, 1.0, 0.3599], ["N", 0.1667, 0.1667, 0.3599], ["N", 0.3333, 0.5, 0.3599], ["N", 0.5, 0.8333, 0.3599], ["N", 0.5, 0.3333, 0.3599], ["N", 0.6667, 0.6667, 0.3599], ["N", 0.8333, 1.0, 0.3599], ["N", 0.6667, 0.1667, 0.3599], ["N", 0.8333, 0.5, 0.3599], ["N", 0.0, 0.8333, 0.3599], ["N", 1.0, 0.3333, 0.3599], ["H", 0.3333, 1.0, 0.3383], ["H", 0.1667, 0.1667, 0.3383], ["H", 0.3333, 0.5, 0.3383], ["H", 0.5, 0.8333, 0.3383], ["H", 0.6667, 0.6667, 0.3383], ["H", 0.6667, 0.1667, 0.3383], ["H", 0.8333, 0.5, 0.3383], ["H", 0.0, 0.8333, 0.3383], ["H", 1.0, 0.3333, 0.3383], ["Ga", 0.0016, 0.5041, 0.0003], ["Ga", 0.1687, 0.8323, 0.9962], ["Ga", 0.0053, 0.9972, 0.0066], ["Ga", 0.1656, 0.3334, 0.997], ["Ga", 0.3275, 0.6612, 0.9994], ["Ga", 0.3376, 0.1676, 0.9968], ["Ga", 0.5027, 0.4991, 0.9986], ["Ga", 0.6675, 0.8319, 0.0074], ["Ga", 0.5005, 0.9967, 0.9969], ["Ga", 0.6696, 0.333, 0.9992], ["Ga", 0.8361, 0.6659, 0.0035], ["Ga", 0.8358, 0.1589, 0.9969], ["N", 0.1679, 0.6689, 0.0144], ["N", 0.3358, 0.9997, 0.0115], ["N", 0.1696, 0.1684, 0.0124], ["N", 0.3339, 0.4962, 0.0126], ["N", 0.4994, 0.8311, 0.013], ["N", 0.5023, 0.3321, 0.0129], ["N", 0.6673, 0.6653, 0.0145], ["N", 0.8371, 0.9979, 0.0146], ["N", 0.6695, 0.1626, 0.0116], ["N", 0.8329, 0.4968, 0.0148], ["N", 0.004, 0.8324, 0.0152], ["N", 0.9981, 0.3309, 0.0116], ["Ga", 0.1666, 0.6675, 0.0546], ["Ga", 0.3332, 0.9998, 0.0532], ["Ga", 0.17, 0.1698, 0.0546], ["Ga", 0.3333, 0.4994, 0.0539], ["Ga", 0.497, 0.8333, 0.055], ["Ga", 0.5003, 0.3327, 0.054], ["Ga", 0.6659, 0.6642, 0.0559], ["Ga", 0.8344, 0.0019, 0.0564], ["Ga", 0.6667, 0.1661, 0.0534], ["Ga", 0.8332, 0.498, 0.0553], ["Ga", 0.0017, 0.8322, 0.0559], ["Ga", 0.0, 0.3334, 0.0536], ["N", 0.0, 0.5, 0.0684], ["N", 0.1667, 0.8333, 0.0684], ["N", 0.0, 0.0, 0.0684], ["N", 0.1667, 0.3333, 0.0684], ["N", 0.3333, 0.6667, 0.0684], ["N", 0.3333, 0.1667, 0.0684], ["N", 0.5, 0.5, 0.0684], ["N", 0.6667, 0.8333, 0.0684], ["N", 0.5, 0.0, 0.0684], ["N", 0.6667, 0.3333, 0.0684], ["N", 0.8333, 0.6667, 0.0684], ["N", 0.8333, 0.1667, 0.0684], ["Ga", 0.0, 0.5, 0.1098], ["Ga", 0.1667, 0.8333, 0.1098], ["Ga", 0.0, 0.0, 0.1098], ["Ga", 0.1667, 0.3333, 0.1098], ["Ga", 0.3333, 0.6667, 0.1098], ["Ga", 0.3333, 0.1667, 0.1098], ["Ga", 0.5, 0.5, 0.1098], ["Ga", 0.6667, 0.8333, 0.1098], ["Ga", 0.5, 0.0, 0.1098], ["Ga", 0.6667, 0.3333, 0.1098], ["Ga", 0.8333, 0.6667, 0.1098], ["Ga", 0.8333, 0.1667, 0.1098], ["N", 0.1667, 0.6667, 0.1233], ["N", 0.3333, 1.0, 0.1233], ["N", 0.1667, 0.1667, 0.1233], ["N", 0.3333, 0.5, 0.1233], ["N", 0.5, 0.8333, 0.1233], ["N", 0.5, 0.3333, 0.1233], ["N", 0.6667, 0.6667, 0.1233], ["N", 0.8333, 1.0, 0.1233], ["N", 0.6667, 0.1667, 0.1233], ["N", 0.8333, 0.5, 0.1233], ["N", 0.0, 0.8333, 0.1233], ["N", 1.0, 0.3333, 0.1233], ["Ga", 0.1667, 0.6667, 0.1647], ["Ga", 0.3333, 1.0, 0.1647], ["Ga", 0.1667, 0.1667, 0.1647], ["Ga", 0.3333, 0.5, 0.1647], ["Ga", 0.5, 0.8333, 0.1647], ["Ga", 0.5, 0.3333, 0.1647], ["Ga", 0.6667, 0.6667, 0.1647], ["Ga", 0.8333, 1.0, 0.1647], ["Ga", 0.6667, 0.1667, 0.1647], ["Ga", 0.8333, 0.5, 0.1647], ["Ga", 0.0, 0.8333, 0.1647], ["Ga", 1.0, 0.3333, 0.1647], ["N", 0.0, 0.5, 0.1782], ["N", 0.1667, 0.8333, 0.1782], ["N", 0.0, 0.0, 0.1782], ["N", 0.1667, 0.3333, 0.1782], ["N", 0.3333, 0.6667, 0.1782], ["N", 0.3333, 0.1667, 0.1782], ["N", 0.5, 0.5, 0.1782], ["N", 0.6667, 0.8333, 0.1782], ["N", 0.5, 0.0, 0.1782], ["N", 0.6667, 0.3333, 0.1782], ["N", 0.8333, 0.6667, 0.1782], ["N", 0.8333, 0.1667, 0.1782], ["Ga", 0.0, 0.5, 0.2195], ["Ga", 0.1667, 0.8333, 0.2195], ["Ga", 0.0, 0.0, 0.2195], ["Ga", 0.1667, 0.3333, 0.2195], ["Ga", 0.3333, 0.6667, 0.2195], ["Ga", 0.3333, 0.1667, 0.2195], ["Ga", 0.5, 0.5, 0.2195], ["Ga", 0.6667, 0.8333, 0.2195], ["Ga", 0.5, 0.0, 0.2195], ["Ga", 0.6667, 0.3333, 0.2195], ["Ga", 0.8333, 0.6667, 0.2195], ["Ga", 0.8333, 0.1667, 0.2195], ["N", 0.1667, 0.6667, 0.2331], ["N", 0.3333, 1.0, 0.2331], ["N", 0.1667, 0.1667, 0.2331], ["N", 0.3333, 0.5, 0.2331], ["N", 0.5, 0.8333, 0.2331], ["N", 0.5, 0.3333, 0.2331], ["N", 0.6667, 0.6667, 0.2331], ["N", 0.8333, 1.0, 0.2331], ["N", 0.6667, 0.1667, 0.2331], ["N", 0.8333, 0.5, 0.2331], ["N", 0.0, 0.8333, 0.2331], ["N", 1.0, 0.3333, 0.2331], ["H", 0.3333, 1.0, 0.2546], ["H", 0.1667, 0.1667, 0.2546], ["H", 0.3333, 0.5, 0.2546], ["H", 0.5, 0.8333, 0.2546], ["H", 0.6667, 0.6667, 0.2546], ["H", 0.6667, 0.1667, 0.2546], ["H", 0.8333, 0.5, 0.2546], ["H", 0.0, 0.8333, 0.2546], ["H", 1.0, 0.3333, 0.2546], ["N", 0.1365, 0.8315, 0.9576], ["Er", 0.7876, 0.8454, 0.7183], ["Er", 0.1531, 0.1223, 0.8685], ["O", 0.1571, 0.3293, 0.9581], ["Er", 0.8439, 0.7778, 0.7801], ["O", 0.5596, 0.8789, 0.6957], ["Er", 0.6997, 0.5103, 0.9355], ["N", 0.9599, 0.4938, 0.7543], ["O", 0.1275, 0.2709, 0.6293], ["O", 0.0198, 0.2036, 0.7726], ["N", 0.3255, 0.0795, 0.7901], ["O", 0.771, 0.3351, 0.6976], ["O", 0.1842, 0.9819, 0.8965], ["Er", 0.8561, 0.3758, 0.6545], ["Er", 0.1065, 0.0862, 0.7881], ["O", 0.3298, 0.8327, 0.9085], ["O", 0.1467, 0.8614, 0.6368], ["N", 0.1434, 0.6136, 0.7986], ["Er", 0.349, 0.3599, 0.9332], ["N", 0.9872, 0.9362, 0.6874], ["O", 0.8217, 0.0978, 0.9599], ["Er", 0.1422, 0.5658, 0.8422], ["N", 0.8625, 0.5965, 0.7951], ["Er", 0.6901, 0.174, 0.9374], ["O", 0.5553, 0.3723, 0.7417], ["N", 0.2807, 0.9708, 0.711], ["O", 0.3547, 0.604, 0.8397], ["O", 0.482, 0.4666, 0.6327], ["Si", 0.5068, 0.3393, 0.6451], ["Er", 0.7397, 0.2312, 0.8285], ["O", 0.1926, 0.6839, 0.7073], ["O", 0.8003, 0.6729, 0.7356], ["Er", 0.1156, 0.4205, 0.773], ["O", 0.3512, 0.499, 0.7744], ["O", 0.9295, 0.033, 0.8817], ["O", 0.6337, 0.3531, 0.8134], ["O", 0.7874, 0.0322, 0.7352], ["Er", 0.3686, 0.4238, 0.7337], ["O", 0.6902, 0.3642, 0.8687], ["Er", 0.9741, 0.1467, 0.9205], ["O", 0.0737, 0.4535, 0.6671], ["O", 0.9761, 0.5597, 0.6276], ["Er", 0.2269, 0.0579, 0.675], ["O", 0.0962, 0.7856, 0.7683], ["O", 0.9057, 0.2941, 0.9176], ["O", 0.5666, 0.8193, 0.8881], ["O", 0.6864, 0.3386, 0.9601], ["O", 0.8501, 0.6674, 0.9654], ["O", 0.976, 0.9414, 0.7487], ["Er", 0.2774, 0.86, 0.7997], ["O", 0.1491, 0.3935, 0.7288], ["Er", 0.2468, 0.4214, 0.6627], ["Er", 0.4702, 0.6812, 0.7987], ["Er", 0.9023, 0.7656, 0.6578], ["N", 0.653, 0.6741, 0.8401], ["Er", 0.777, 0.9107, 0.8462], ["O", 0.3728, 0.5585, 0.9156], ["Si", 0.0138, 0.6188, 0.78], ["N", 0.9214, 0.6205, 0.9165], ["Si", 0.5375, 0.2662, 0.8844], ["O", 0.9326, 0.9341, 0.8146], ["O", 0.4277, 0.8336, 0.7744], ["O", 0.5249, 0.3835, 0.9055], ["Er", 0.3195, 0.0035, 0.9307], ["O", 0.4089, 0.2153, 0.8618], ["O", 0.1751, 0.2193, 0.6825], ["N", 0.3413, 0.6585, 0.639], ["Er", 0.7098, 0.5041, 0.7035], ["Er", 0.0516, 0.7955, 0.722], ["O", 0.3128, 0.6553, 0.9618], ["Er", 0.3962, 0.1395, 0.7449], ["Er", 0.4835, 0.6092, 0.8712], ["Er", 0.154, 0.6778, 0.6603], ["O", 0.6624, 0.7989, 0.7746], ["O", 0.9434, 0.3603, 0.8466], ["Er", 0.6637, 0.0078, 0.7732], ["O", 0.533, 0.5127, 0.9606], ["N", 0.8412, 0.8856, 0.6246], ["Er", 0.9645, 0.1112, 0.6564], ["O", 0.2006, 0.2116, 0.8268], ["O", 0.8265, 0.1843, 0.6324], ["Er", 0.4089, 0.2594, 0.8168], ["N", 0.9373, 0.6189, 0.6847], ["O", 0.9682, 0.6228, 0.8565], ["N", 0.5388, 0.1324, 0.9019], ["O", 0.6534, 0.3551, 0.6312], ["Er", 0.0107, 0.4672, 0.7116], ["O", 0.5524, 0.0644, 0.7401], ["O", 0.1783, 0.2594, 0.9033], ["Er", 0.1536, 0.5018, 0.932], ["Er", 0.6964, 0.108, 0.7058], ["Er", 0.767, 0.5556, 0.8363], ["Er", 0.5279, 0.7118, 0.6681], ["Er", 0.0357, 0.1563, 0.7264], ["O", 0.9065, 0.1862, 0.6906], ["Er", 0.7332, 0.3965, 0.7704], ["O", 0.5069, 0.9855, 0.9578], ["O", 0.5139, 0.3427, 0.6785], ["O", 0.4063, 0.5479, 0.6948], ["Er", 0.9034, 0.437, 0.8854], ["Si", 0.9921, 0.6775, 0.9486], ["O", 0.7057, 0.69, 0.6809], ["Er", 0.3843, 0.8453, 0.7252], ["O", 0.7567, 0.225, 0.7852], ["O", 0.3371, 0.179, 0.9584], ["N", 0.6359, 0.9983, 0.8326], ["O", 0.2695, 0.8218, 0.8474], ["Er", 0.4602, 0.7797, 0.9293], ["O", 0.1287, 0.5631, 0.8911], ["O", 0.0115, 0.5432, 0.9622], ["Er", 0.1196, 0.766, 0.8858], ["O", 0.373, 0.1884, 0.6337], ["O", 0.2446, 0.2079, 0.7435], ["Er", 0.4751, 0.9348, 0.8677]]}, "definitions": "The barrier for holes is the channel's valence edge less the insulator's, and that for electrons is the insulator's conduction edge less the channel's. By our own rule, the glass's valence edge passes over one filled level for every 20 anions, which in oxides usually puts it 0.2 to 0.7 eV under the highest, and with nitrogen can put it further. Its conduction edge passes over up to as many empty levels that are spread over fewer than ten atoms.", "run_times": ["r²SCAN and HSE06 on the channel's crystal in our DFT code (4 atoms): 11 s on 16 vCPUs (Intel Xeon).", "melt, quench and vibrations of the glass with PET-MAD, 6 runs (101 atoms): 1,414 to 2,026 s each on 4 vCPUs (AMD EPYC).", "r²SCAN relaxation of the glass in our DFT code, 6 runs (101 atoms): 133 to 715 s each on 16 vCPUs (AMD EPYC, Intel Xeon).", "levels of the glass in our DFT code, once with HSE06 and twice with dielectric-dependent PBE0, 6 runs (101 atoms): 257 to 422 s each on 16 vCPUs (AMD EPYC, Intel Xeon).", "melt and quench of the insulator on the channel with PET-MAD, 10 runs (282 atoms): 724 to 2,826 s each on 16 vCPUs (AMD EPYC, Intel Xeon).", "r²SCAN relaxation of the stack in our DFT code, 10 runs (372 atoms): 563 to 1,812 s each on 16 vCPUs (AMD EPYC, Intel Xeon)."]}